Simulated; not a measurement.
{"formula": "CuIn5Se8", "space_group": "C2", "property": "relaxed structure and formation energy", "method": {"name": "r²SCAN+rVV10", "program": "dft"}, "notes": ["A learned potential took the relaxation's first steps, and DFT finished it. No distortion of lower symmetry was looked for, except any that an order of spins or orbitals brings, so the crystal may be unstable against one.", "The hull is built from a list of measured and predicted phases of these elements, in the same method. Most of those were relaxed by a learned potential and then loosely by DFT, which in a few left the potential's cell as it was.", "In our tests the cohesive energies of 22 transition metals missed by 0.4 eV per atom on average, and a compound carries its elements' errors in proportion.", "A label such as In1 counts that element's sites, in the structure's order.", "The formation energy is relative to fcc Cu, fcc In and trigonal Se.", "r²SCAN+rVV10 puts Cu's and Ag's filled d levels too high, so such a compound's gap is typically 0.6 to 1.1 eV too narrow, and can close."], "caution": "Some of these results are doubtful; see the notes after them.", "values": {"formation_energy_eV_per_atom": -0.638, "energy_above_hull_meV_per_atom": 0, "cohesive_energy_eV_per_atom": 3.42, "band_gap_eV": 0.39, "gap_is_direct": true, "least_direct_gap_eV": 0.39, "density_g_per_cm3": 5.49, "volume_Å3_per_atom": 27.41, "magnetic_order": "none", "dimensions_of_bonding": 3, "is_polar": true, "nearest_neighbours_Å": {"Cu–Se": 2.42, "In–Se": 2.57}, "neighbours": {"Cu": "4 Se at 2.42 Å [CuSe₄ tetrahedron, angles 104 to 112°]", "In1, In2, In3 and In4": "4 Se at 2.57 to 2.66 Å [InSe₄ tetrahedron, angles 100 to 118°]", "Se1 and Se4": "3 In at 2.60 to 2.66 Å", "Se2 and Se3": "1 Cu at 2.42 Å and 2 In at 2.57 Å"}, "shortest_distances_of_other_pairs_Å": {"In–In": 3.9, "Cu–In": 3.97}, "lowest_mixture_of_other_formulas": [{"formula": "In2Se3", "space_group": "I4_1/amd", "share_of_atoms": 0.714, "formation_energy_eV_per_atom": -0.674, "structure_is_by_analogy": true}, {"formula": "CuInSe2", "space_group": "I-42d", "share_of_atoms": 0.286, "formation_energy_eV_per_atom": -0.537, "structure_is_from": "the Materials Project"}], "energy_above_that_mixture_meV_per_atom": -3}, "measured": ["Measured on CuIn5Se8 (phase not stated): band gap 1.15 eV.", "Measured on CuIn5Se8 (P-42m): band gap 1.32 eV (film)."], "structure": {"cell": {"a": 8.155, "b": 11.553, "c": 8.146, "beta": 90.07}, "sites": [["Cu", "2a", 0, 0, 0], ["In", "2a", 0, 0.4875, 0], ["In", "2b", 0, 0.0085, 0.5], ["In", "2b", 0, 0.4973, 0.5], ["In", "4c", 0.239, 0.2478, 0.2379], ["Se", "4c", 0.0221, 0.6352, 0.2479], ["Se", "4c", 0.0255, 0.1273, 0.7659], ["Se", "4c", 0.2325, 0.8712, 0.0234], ["Se", "4c", 0.2473, 0.8607, 0.4779]], "relaxed_in": "r²SCAN+rVV10", "before_relaxation": {"source": "a guess, made by putting other elements into another crystal's structure, and relaxing or resizing it with learned potentials", "space_group": "C2", "cell": {"a": 8.254, "b": 11.58, "c": 8.258, "beta": 90.34}, "sites": [["Cu", "2a", 0, 0, 0], ["In", "2a", 0, 0.4918, 0], ["In", "2b", 0, 0.0111, 0.5], ["In", "2b", 0, 0.5005, 0.5], ["In", "4c", 0.2389, 0.2506, 0.24], ["Se", "4c", 0.0181, 0.6369, 0.2491], ["Se", "4c", 0.0206, 0.1272, 0.7651], ["Se", "4c", 0.2354, 0.8741, 0.018], ["Se", "4c", 0.2475, 0.8652, 0.4818]]}}, "notes_on_the_results": {"notes": ["With a gap as narrow as this crystal's, r²SCAN+rVV10 can put the wrong valley lowest, as it does in Ge.", "Through its 4 Se, Cu shares corners with 8 In. Through their 4 Se, In1, In2 and In4 each share corners with 2 Cu and 6 In (In–Se–In 99 to 107°). Through its 4 Se, In3 shares corners with 8 In (In–Se–In 102 to 105°).", "Another structure of this formula, one built by analogy in space group F-43m, lies 3 meV per atom above the crystal, which counts as a tie, and its volume is about 8% smaller.", "The relaxed crystal is itself among the listed phases, one built by analogy with a form of AgIn₅Se₈.", "No moments survive from a start with parallel spins.", "The band gap is direct, at Γ."], "on_the_method": {"known_error": "On compounds with a large volume per atom in our tests, it missed measured formation enthalpies by 0.06 eV per atom and volumes by 1.7% on average. Its competing phases and elements may have used any of our builds. Put on one zero, their energies agreed within 0.13 meV per atom in nine of ten, but about one magnetic run in fifty ended in another state."}}, "run_times": {"relaxation_and_ground_state": ["The learned potential PET-MAD, first guess at the structure, which DFT may not use (14 atoms): 14 s on 4 vCPUs (AMD EPYC).", "r²SCAN+rVV10 single point, 2 runs (14 atoms): 19 s (36 k-points, light settings) and 35 s (30 k-points, spin-polarised) on 4 vCPUs (AMD EPYC).", "r²SCAN+rVV10 single point, 2 runs (14 atoms): 12 s (36 k-points, spin-polarised, light settings) and 16 s (128 k-points) on 16 vCPUs (AMD EPYC).", "r²SCAN+rVV10 relaxation (14 atoms, 48 k-points, 5 steps): 24 s on 16 vCPUs (AMD EPYC).", "r²SCAN+rVV10 single point with band energies, 3 runs (14 atoms, 60 k-points): from 12 s (bands at 5 k-points) to 25 s (bands at 113 k-points) on 16 vCPUs (AMD EPYC), summing to 51 s.", "Together these used 32 vCPU-minutes."]}}